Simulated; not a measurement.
{"material": "amorphous In₅₃Ge₂₈Ga₁₉ oxide", "nominal_atomic_percent": {"Ga": 7.2, "Ge": 10.61, "In": 20.08, "O": 62.12}, "how_its_cells_were_made": "The learned potential PET-MAD-S 1.6 cooled 6 melts of about 102 atoms (starting temperature 3200 to 3900 K) at 70 to 85 K/ps, with its pressure corrected to DFT's, to 45% of their starting temperature, and then to 300 K in a few ps. VASP, in r²SCAN+rVV10 without spin, then relaxed each glass's atoms and volume at 0 K. Springs kept the hot anions from pairing. So fast a quench leaves more disorder than a real glass has, and the composition may really crystallise or unmix.", "cell": "Number 1 of 6. One cell's values scatter about the glass's.", "atoms_in_the_cell": {"Ga": 7, "Ge": 11, "In": 21, "O": 64}, "structure": {"method": "A learned potential's quench, last relaxed in r²SCAN+rVV10 by our DFT code.", "cubic_cell_side_angstrom": 10.959, "positions_angstrom": {"Ga": [[3.37, 0.78, 10.92], [8.3, 9.71, 6.81], [0.2, 4.97, 3.56], [3.24, 3.29, 9.48], [6.28, 2.28, 4.9], [2.61, 1.21, 6.89], [8.52, 3.15, 10.09]], "Ge": [[8.88, 5.31, 1.39], [4.11, 0.76, 3.29], [5.36, 10.71, 7.01], [5.56, 5.91, 8.95], [0.93, 7.9, 2.37], [1.29, 10.5, 9.19], [4.37, 7.53, 6.78], [1.23, 1.42, 3.97], [5.44, 5.32, 5.38], [10.59, 0.04, 0.36], [8.39, 6.72, 8.28]], "In": [[4.76, 9.21, 9.71], [7.65, 10.65, 9.78], [10.07, 9.58, 4.26], [8.67, 3.65, 6.36], [5.8, 5.87, 2.29], [0.67, 3.1, 0.81], [0.19, 4.57, 8.61], [0.73, 7.64, 7.13], [10.53, 7.92, 10.46], [2.68, 9.23, 5.08], [6.5, 8.8, 4.39], [2.86, 6.04, 0.1], [8.69, 1.28, 3.17], [4.27, 8.77, 2.05], [3.31, 3.83, 2.72], [8.61, 6.31, 4.71], [7.96, 8.78, 1.44], [6.02, 2.32, 8.53], [10.18, 1.03, 7.43], [5.98, 2.53, 1.0], [2.25, 4.27, 6.14]], "O": [[6.66, 9.21, 10.79], [4.45, 2.17, 4.26], [5.66, 1.53, 6.62], [4.99, 4.27, 8.97], [4.35, 7.0, 9.64], [6.51, 6.57, 4.79], [7.85, 3.31, 8.38], [0.72, 8.63, 5.31], [10.6, 0.77, 3.98], [8.33, 8.45, 8.18], [10.27, 4.38, 1.97], [9.81, 10.41, 6.14], [7.84, 4.23, 0.48], [7.85, 5.67, 2.75], [5.82, 6.54, 7.31], [1.59, 2.42, 2.63], [1.18, 0.21, 7.48], [4.63, 2.1, 10.16], [10.89, 6.77, 3.29], [8.22, 10.15, 3.05], [0.87, 5.59, 6.96], [2.96, 2.84, 7.65], [4.9, 4.25, 1.24], [10.07, 1.4, 1.29], [1.21, 7.37, 0.68], [6.3, 8.02, 2.46], [2.47, 0.11, 3.78], [6.8, 2.07, 2.88], [4.02, 10.04, 0.49], [8.14, 1.98, 5.15], [5.09, 8.96, 7.68], [8.31, 0.29, 8.0], [6.46, 3.95, 5.8], [8.53, 8.33, 5.09], [1.99, 4.66, 1.35], [3.71, 10.83, 6.24], [10.05, 6.48, 8.98], [10.28, 3.6, 10.2], [3.89, 5.66, 6.21], [2.14, 4.81, 9.5], [9.76, 4.61, 4.72], [4.17, 6.84, 1.43], [4.78, 4.87, 3.81], [4.06, 1.48, 1.69], [5.73, 0.11, 8.75], [8.59, 5.78, 6.84], [2.74, 8.06, 7.07], [1.88, 4.64, 4.17], [1.71, 2.13, 5.5], [9.09, 6.99, 0.78], [10.72, 0.57, 9.56], [2.46, 8.36, 3.09], [10.48, 3.04, 7.27], [4.53, 8.21, 5.14], [7.43, 1.69, 10.59], [0.63, 8.83, 8.88], [1.23, 10.31, 0.16], [3.04, 10.79, 9.21], [5.0, 10.24, 3.41], [10.78, 9.26, 2.29], [6.69, 10.13, 5.96], [9.35, 9.73, 0.02], [2.09, 2.13, 10.54], [7.23, 6.14, 9.49]]}}, "density": {"method": "The volume that VASP's r²SCAN+rVV10 gave after the learned potential's quench.", "known_error": "It was 4% from the measured density (root mean square) in 45 oxide glasses and dense films.", "g_per_cm3": 5.96}, "thermal_conductivity": {"method": "Calculated by the harmonic theory of Allen and Feldman, in r²SCAN+rVV10 without spin, by our plane-wave PAW DFT code. That relaxed the cell's atoms again at its volume, to 0.003 eV/Å, and found its force constants by perturbation theory, at 500 eV and Γ. They were interpolated to 4×4×4 wavevectors, with the long-ranged forces of the Born charges. A mode's diffusivity sums its couplings to the others by the heat flux, and we gave that sum's delta function a Gaussian's standard deviation of 0.98 meV, which is four spacings of the lower half of the modes. The modes have Bose–Einstein statistics, and the structure is frozen at every temperature. Anharmonicity, the long free paths of sound waves, any electrons' heat and a film's interfaces are left out.", "known_error": "It usually reads low, and it failed its check on films. For about 55 bulk oxide glasses at room temperature, it gave a median 0.8 of the measured value, and 0.65 to 1.1 for eight in ten. About a quarter of those were measured as diffusivities, which we multiplied by our own heat capacities. For 19 oxide and nitride films the median was 0.8 too, but that range was 0.5 to 1.6, and it predicted the changes between one laboratory's films no better than assuming none. In–Zn and In–Ga–Zn oxides read 0.45 to 0.75, and no oxide of Hf or Zr could be checked. Other temperatures are nearly unchecked, and the cold values can be much lower still, as Si₃N₄'s was at 100 K.", "at_300_k_w_per_m_k": 0.772, "along_x_y_and_z_at_300_k_w_per_m_k": [0.773, 0.754, 0.788], "by_temperature_w_per_m_k": {"100 K": 0.458, "150 K": 0.589, "200 K": 0.674, "250 K": 0.732, "300 K": 0.772, "400 K": 0.821, "500 K": 0.848, "600 K": 0.865}}, "dielectric_response": {"method": "Perturbation theory in r²SCAN+rVV10 by our DFT code, on a shifted 2×2×2 mesh, with the ions' part from the harmonic modes at Γ. One soft mode can dominate that part in a cell.", "known_error": "These weren't themselves checked against measurements. In 356 oxide cells both constants were a median 2% above those of a method in VASP, whose static constant erred by about 25% against measured oxides. That one was 1.6 to 1.8 times too high for five of nine films with much La or Zr, and only 0.4 to 0.6 of the four highest measured constants, those of Nb₂O₅, SrTa₂O₆, LaLuO₃ and a bismuth borate.", "electronic_dielectric_constant": 3.98, "static_dielectric_constant": 13.3, "mean_born_charges_e": {"Ga": 3.02, "Ge": 3.45, "In": 3.31, "O": -2.01}}, "run_times": ["r²SCAN+rVV10 relaxation, perturbation theory with a field and Allen–Feldman sums in our DFT code (103 atoms): 744 s on 16 vCPUs (AMD EPYC)."]}